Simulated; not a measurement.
{"formula": "Sc4AsSe4", "space_group": "I4/m", "property": "surface energy and work function", "of": {"face": "(1 1 0)", "termination": "half a plane of As, with Sc at 1.16 Å beneath it as cut"}, "method": {"name": "r²SCAN on a slab", "program": "dft", "known_error": "In our r²SCAN tests, work functions were 0.2 eV too low on average and up to 0.7 (37 faces of 16 crystals), and five elements' mean surface energies within 21% of measurement; compounds' are untested."}, "notes": ["The surface stress is rough: in our test on one face of a metal, it went from 0.8 to 1.9 N/m with the mesh and the thickness.", "The cut leaves half of one plane on each side, and a face that ends in a whole plane can have very different values.", "The cut breaks 6.0 Sc–As (2.61 Å) and 6.0 Sc–Se (2.72 Å) bonds per nm², for the two new faces together.", "The slab is bare and stoichiometric. A learned potential (PET-OMat) chose its cut and starting positions, from which r²SCAN relaxed it. A reconstruction may have been missed, and no other thickness was tried."], "values": {"surface_energy_J_per_m2": 0.99, "work_function_eV": 4.33, "tensile_surface_stress_averaged_over_directions_N_per_m": 0.6, "outer_atoms_move_out_from_slab_middle_A": {"As": 0.01}}, "structure": {"cell": {"a": 8.592, "c": 5.477}, "sites": [["Sc", "8h", 0.0975, 0.2881, 0], ["As", "2a", 0, 0, 0], ["Se", "8h", 0.1968, 0.5989, 0]], "relaxed_in": "r²SCAN", "starting_structure": "a calculated one from the Alexandria database", "slab": {"atoms": 54, "thickness_A": 18.2, "surface_cell": {"a": 6.66, "b": 10.22, "gamma": 77.8}}}, "ground_state": {"method": "r²SCAN", "program": "dft", "energy_above_hull_meV_per_atom": 78, "magnetic_order": "none"}, "notes_on_the_results": {"notes": ["Another cut of this face gives 0.95 J/m²."]}, "run_times": {"this_property": ["The learned potential PET-OMat, first guess at the structure, which DFT may not use (9 atoms): 9 s on 4 vCPUs (AMD EPYC).", "The learned potential PET-OMat, screening and relaxations of candidate slabs, 3 runs (at most 112 atoms): from 36 s (1 face) to 3.0 min (14 faces) on 16 vCPUs (AMD EPYC), summing to 4.5 min.", "r²SCAN relaxation in a fixed cell, 4 runs (cell with vacuum): from 36 s (36 atoms, 25 k-points, 5 steps) to 1.7 min (54 atoms, 24 k-points, 5 steps) on 16 vCPUs, summing to 4.3 min.", "r²SCAN single point, 8 runs: from 31 s (36 atoms, 49 k-points, cell with vacuum) to 1.9 min (54 atoms, 54 k-points, cell with vacuum) on 16 vCPUs, summing to 8.5 min.", "Together these used 4.6 vCPU-hours.", "These runs were for 4 cuts of its faces together."]}}